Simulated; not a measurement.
{"formula": "Zr2CuAuGa2", "space_group": "P3m1", "property": "Mössbauer parameters", "of": {"nucleus": "197Au"}, "method": {"name": "r²SCAN", "program": "dft", "known_error": "Those of linear gold(I) were 11 to 38% too small, and those of square-planar gold(III) up to 1.9 mm/s off, most of all where the measured one is near zero."}, "notes": ["Spin–orbit coupling is left out, which can move the gradients at and beside Au. In our tests it moved some heavy elements' by next to nothing, and Bi's in Bi₂Se₃ by over half.", "The line was fitted to shifts from −1.47 to +2.45 mm/s, so one outside that range may be further off."], "values": {"sites": {"Au": {"isomer_shift_mm_per_s": null, "quadrupole_splitting_mm_per_s": 0.4, "Vzz_1e21_V_per_m2": 3.78, "asymmetry": 0, "Vzz_axis": "along c (towards a neighbouring Cu)"}}}, "structure": {"cell": {"a": 4.269, "c": 6.684}, "sites": [["Zr", "1a", 0, 0, 0], ["Zr", "1a", 0, 0, 0.4867], ["Cu", "1b", "1/3", "2/3", 0.2049], ["Au", "1b", "1/3", "2/3", 0.79], ["Ga", "1c", "2/3", "1/3", 0.2677], ["Ga", "1c", "2/3", "1/3", 0.7027]], "relaxed_in": "r²SCAN", "starting_structure": "a calculated one from the Open Quantum Materials Database"}, "ground_state": {"method": "r²SCAN", "program": "dft", "energy_above_hull_meV_per_atom": 7, "magnetic_order": "none"}, "notes_on_the_results": {"notes": ["The parameters are for atoms at rest. Velocities are for the γ ray of 77.3 keV. The splitting has the sign of eQVzz, for the ground level's tabulated quadrupole moment Q of +547 mb (Stone, IAEA, INDC(NDS)-0833, 2021).", "At Au the isomer shift comes out as +4.49 mm/s.", "By Löwdin's projections in the DFT code, Au's d orbitals hold 9.47 electrons, and dxy + dx²−y² − (dxz + dyz)/2 − dz² is −0.07, with z along the axis of Vzz. These counts move charge from anions to cations, so they compare only between sites with like neighbours, and to about 0.03 electron. A positive imbalance makes Vzz more positive, but uneven p orbitals, which aren't counted, often outweigh it.", "The isomer shift is against a source in Pt, from the density at the nucleus by a straight line that is fitted to the measured shifts of 12 sites. It misses those by nearly a fifth of their range, so the shift isn't given as a value."]}, "run_times": {"this_property": ["r²SCAN single point with electric field gradients (6 atoms, 4,356 k-points): 81 s on 4 vCPUs (Intel Xeon).", "r²SCAN single point with electric field gradients on a coarser k-mesh as a check (6 atoms, 2,250 k-points): 26 s on 4 vCPUs (Intel Xeon).", "r²SCAN single point (6 atoms, 972 k-points): 41 s on 4 vCPUs (Intel Xeon).", "Together these used 9.9 vCPU-minutes."]}}